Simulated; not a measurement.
{"molecule": "NbBr2", "what": "How niobium dibromide ionises, takes up an electron and breaks into ions, in the gas", "formula": "Br2Nb", "about": "Each species is calculated as one molecule in vacuum, in its lowest form found. Molecules are chosen to fill series, and some have never been made.", "series": ["The ions of MBr2, in the gas", "The ions of NbX2, in the gas", "The ions of NbBrₙ, in the gas", "Ions by the loss of Br from MBr2, in the gas", "Ions by the loss of X from NbX2, in the gas", "Ions by the loss of Br from NbBrₙ, in the gas"], "method": {"program": "PySCF 2.15.1, with density fitting. Our own code converges most of its orbitals, by direct minimisation, moves the atoms, and does some of its sums in a faster order.", "structures": "Relaxed in ωB97X-D3(BJ) and def2-TZVP (def2-SVP on C and H past 12 atoms), with core potentials beyond Kr, and with diffuse s and p functions for an anion. Differences of its forces gave the harmonic vibrations. Hirshfeld's charges and spins rest on spherical, spin-restricted Hartree–Fock atoms in their ground configurations, with fractional fillings.", "search": "A neutral's shapes, conformers and spins were searched with the learned potential OrbMol-v2, and then with DFT. Each ion was relaxed in its likely spins, first in def2-SVP, from the neutral's structure, from forms that the potential proposed and, with up to 8 atoms, from stretched and bent ones. It's the lowest form that any start reached, even if its bonds changed. Other isomers weren't searched for, and may lie lower.", "energies": "Differences of single points on those structures, with all electrons and scalar relativity (X2C), in x2c-TZVPPall with diffuse s, p and d functions (on H, x2c-TZVPall with a diffuse s). Each electronic state is the lowest found in ωB97X-D3(BJ), and the other methods start from it. Open shells are unrestricted, and so is a singlet where that was found to lower it. The main method is ωB97M-V, whose VV10 term is added after convergence, and B2GP-PLYP is a double hybrid. Each species has the spin that is lowest in ωB97M-V, unless all three other functionals put another lower. PBE0, and r²SCAN more so, tend to spread a hole or an extra electron too widely, which makes such ions too stable. An anion counts only if it holds its electron, in ωB97M-V and at its own structure, since the energy of one that doesn't depends on the basis.", "CCSD(T)": "On BHandHLYP's determinant of the same state, in x2c-QZVPPall with diffuse s to f functions (on H, x2c-TZVPPall with diffuse s and p). The empty orbitals are cut to the natural ones with fillings over about 10⁻⁴, and MP2 adds the rest. The valence is correlated, with the outer core of groups 1 to 12 and the filled d shell of groups 13 and 14. It isn't extrapolated to a complete basis.", "shared_terms": "Every method's value includes the same spin–orbit shift, from two-component X2C with Boettger's screening, in a split-valence basis, with 30% exact and 70% non-collinear Slater exchange, whose spin part is scaled where a transition metal's spin would otherwise change. In tests that scaling itself lowered a state by up to 0.14 eV (2% of an ionisation energy), and which states had it isn't recorded. The shift can also miss much of a degenerate level's lowering, which matters most in small radicals of heavy metals. Adiabatic values and thresholds are for 0 K, with the same unscaled zero-point energies. Vertical ones have none. An affinity is positive where the anion lies below the neutral.", "neutrals_whose_search_was_refined_in_PBE0-D3(BJ)_in_dft": ["NbBr2", "NbBr"]}, "checks_against_measurements": ["On 24 measured vertical ionisation energies of transition metals' compounds (d⁰ and d¹⁰ halides and oxides, metallocenes and two carbonyls), ωB97M-V is off by a mean of 0.22 eV (2.3%), which passes the limit of 5% that was set beforehand, as do its trends. It had no case like this one, so this counts as unchecked.", "On 23 measured adiabatic ionisation energies of transition metals' compounds (small oxides, carbonyls, Cp compounds and three monofluorides), ωB97M-V is off by a mean of 0.22 eV (2.9%), which passes the limit of 5% that was set beforehand, as do its trends. It had no case like this one, so this counts as unchecked.", "On 36 measured adiabatic electron affinities of transition metals' compounds (mostly oxides and carbonyls, with only two halides), ωB97M-V is off by a mean of 0.20 eV (9.8%), which passes the limit of 12% that was set beforehand, as do its trends. It had no case like this one, so this counts as unchecked.", "On 14 measured vertical detachment energies (two thirds of them of metal halides' closed-shell anions), ωB97M-V is off by a mean of 0.13 eV (2.7%), but that is too few to judge. It gave no value for 1 more. Its mean signed error is -2.0%, and its largest is 0.22 eV. Its differences between related molecules are 17% off, and 5 of the 5 that are clearly not zero have the right sign. The other methods' mean errors are PBE0-D3(BJ) 11.1% on 14, r²SCAN-D4 15.0% on 14, B2GP-PLYP-D3(BJ) 5.4% on 14, CCSD(T) 1.2% on 14.", "On 16 measured thresholds of dissociative ionisation (of halomethanes, three hydrides and three carbonyls), ωB97M-V is off by a mean of 0.25 eV (2.1%), which passes the limit of 3% that was set beforehand, as do its trends. It had no case like this one, so this counts as unchecked.", "Vertical affinities and the other thresholds have no check of their own."], "check_of_the_search": "120 of these molecules, of up to 25 atoms, were drawn at random and calculated again from other starts, with twice the search. Of 63 main-group ones, 59 kept their ionisation energies and adiabatic affinity within 0.05 eV (about 0.5% of an ionisation energy), and in 1 a value changed by over 0.2 eV or only one search found the ion. Of 57 with a transition metal, 54 kept their ionisation energies and adiabatic affinity within 0.05 eV (about 0.5% of an ionisation energy), and in none a value changed by over 0.2 eV or only one search found the ion.", "check_in_a_second_code": "Psi4 1.11 repeated ωB97M-V's single points for 56 small molecules drawn at random, from its own first guess and with no search for the electronic state. Of 99 adiabatic ionisation energies and affinities, 88 agree within 0.02 eV (about 0.2% of an ionisation energy, or 1% of an affinity), and 9 differ by over 0.1 eV. In 8 of those Psi4's total energies are the higher, as they would be if it stopped in a higher state. The median difference is 0.3 meV. ", "doubts": ["Some of these results are doubtful; see the notes after them."], "ionisation": {"vertical_ionisation_energy": {"eV": {"ωB97M-V": 8.17, "PBE0-D3(BJ)": 8.22, "r²SCAN-D4": 8.31, "B2GP-PLYP-D3(BJ)": 8.18, "CCSD(T)": 8.31}, "agreement": "They agree on its sign, and span 0.14 eV (2% of ωB97M-V's).", "of_which_eV": {"spin–orbit": -0.01}}, "adiabatic_ionisation_energy": {"eV": {"ωB97M-V": 7.92, "PBE0-D3(BJ)": 7.88, "r²SCAN-D4": 7.82, "B2GP-PLYP-D3(BJ)": 7.83, "CCSD(T)": 7.97}, "agreement": "They agree on its sign, and span 0.15 eV (2% of ωB97M-V's).", "of_which_eV": {"zero-point": 0.01, "spin–orbit": -0.01}}, "the_ion's_relaxation_from_the_neutral's_structure_in_ωB97M-V_eV": -0.26, "the_orbital_that_is_emptied_in_ωB97M-V": {"percent_on": {"Nb 4d": 51, "Nb 5s": 39, "Br 4p": 6, "beyond the free atoms' filled and partly filled shells": 4}, "rms_radius_Å": 1.6, "without_that_electron_it_is_a": "triplet"}}, "attachment": {"vertical_electron_affinity": {"eV": {"ωB97M-V": 1.4, "PBE0-D3(BJ)": 1.48, "r²SCAN-D4": 1.43, "B2GP-PLYP-D3(BJ)": 1.34, "CCSD(T)": 1.38}, "agreement": "They agree on its sign, and span 0.14 eV (10% of ωB97M-V's).", "of_which_eV": {"spin–orbit": 0.04}}, "adiabatic_electron_affinity": {"eV": {"ωB97M-V": 1.65, "PBE0-D3(BJ)": 1.69, "r²SCAN-D4": 1.66, "B2GP-PLYP-D3(BJ)": 1.57, "CCSD(T)": 1.61}, "agreement": "They agree on its sign, and span 0.12 eV (7% of ωB97M-V's).", "of_which_eV": {"zero-point": 0.01, "spin–orbit": 0.05}}, "anion's_vertical_detachment_energy": {"eV": {"ωB97M-V": 1.86, "PBE0-D3(BJ)": 1.92, "r²SCAN-D4": 1.87, "B2GP-PLYP-D3(BJ)": 1.79, "CCSD(T)": 1.82}, "agreement": "They agree on its sign, and span 0.13 eV (7% of ωB97M-V's).", "of_which_eV": {"spin–orbit": 0.04}}, "the_ion's_relaxation_from_the_neutral's_structure_in_ωB97M-V_eV": -0.24, "the_extra_electron's_orbital_in_the_relaxed_anion_in_ωB97M-V": {"percent_on": {"Nb 4d": 80, "Br 4p": 16, "beyond the free atoms' filled and partly filled shells": 4}, "rms_radius_Å": 1.6, "without_that_electron_it_is_a": "quartet"}}, "breaking": {"a_threshold_is": "The least energy that an electron has to bring, for two parts at rest in their lowest forms. An ion can appear later than that, since no barrier or rate of breaking is calculated, and attachment happens only at the molecule's resonances, which aren't calculated either. A negative threshold means that the step gives out energy. To break a bond into neutrals or an ion pair, an electron usually has to excite the molecule first, which can take several eV more than the energy given. Only the breaks that are listed were calculated, and another, such as one within a ligand or the loss of H2 or HX, may need less.", "breaks": [{"parts": [{"species": "NbBr", "name": "niobium monobromide", "spins": {"NbBr": "quintet", "NbBr⁺": "quartet", "NbBr⁻": "sextet"}, "in_ωB97M-V_eV": {"adiabatic ionisation energy": 7.12, "adiabatic electron affinity": 1.12}}, {"species": "Br", "name": "bromine atom", "spins": {"Br": "doublet", "Br⁺": "triplet", "Br⁻": "singlet"}, "in_ωB97M-V_eV": {"adiabatic ionisation energy": 11.71, "adiabatic electron affinity": 3.23}}], "thresholds": [{"bond dissociation energy at 0 K": "NbBr2 → NbBr + Br", "eV": {"ωB97M-V": 4.23, "PBE0-D3(BJ)": 4.29, "r²SCAN-D4": 4.34, "B2GP-PLYP-D3(BJ)": 4.46, "CCSD(T)": 4.44}, "agreement": "They agree on its sign, and span 0.23 eV (5% of ωB97M-V's).", "of_which_eV": {"zero-point": -0.02, "spin–orbit": -0.17}}, {"dissociative ionisation": "e⁻ + NbBr2 → NbBr⁺ + Br + 2 e⁻", "eV": {"ωB97M-V": 11.36, "PBE0-D3(BJ)": 11.47, "r²SCAN-D4": 11.56, "B2GP-PLYP-D3(BJ)": 11.49, "CCSD(T)": 11.52}, "agreement": "They agree on its sign, and span 0.20 eV (2% of ωB97M-V's).", "of_which_eV": {"zero-point": -0.02, "spin–orbit": -0.16}, "dissociation_energy_of_NbBr2⁺_into_these_in_ωB97M-V_eV": 3.44}, {"dissociative ionisation": "e⁻ + NbBr2 → NbBr + Br⁺ + 2 e⁻", "eV": {"ωB97M-V": 15.94, "PBE0-D3(BJ)": 16.04, "r²SCAN-D4": 16.15, "B2GP-PLYP-D3(BJ)": 16.13, "CCSD(T)": 16.12}, "agreement": "They agree on its sign, and span 0.21 eV (1% of ωB97M-V's).", "of_which_eV": {"zero-point": -0.02, "spin–orbit": -0.22}, "dissociation_energy_of_NbBr2⁺_into_these_in_ωB97M-V_eV": 8.03}, {"dissociative attachment": "e⁻ + NbBr2 → NbBr⁻ + Br", "eV": {"ωB97M-V": 3.12, "PBE0-D3(BJ)": 3.08, "r²SCAN-D4": 3.09, "B2GP-PLYP-D3(BJ)": 3.4, "CCSD(T)": 3.26}, "agreement": "They agree on its sign, and span 0.32 eV (10% of ωB97M-V's).", "of_which_eV": {"zero-point": -0.02, "spin–orbit": -0.15}, "dissociation_energy_of_NbBr2⁻_into_these_in_ωB97M-V_eV": 4.77}, {"dissociative attachment": "e⁻ + NbBr2 → NbBr + Br⁻", "eV": {"ωB97M-V": 1.0, "PBE0-D3(BJ)": 1.03, "r²SCAN-D4": 1.01, "B2GP-PLYP-D3(BJ)": 1.22, "CCSD(T)": 1.18}, "agreement": "They agree on its sign, and span 0.22 eV (22% of ωB97M-V's).", "of_which_eV": {"zero-point": -0.02, "spin–orbit": -0.02}, "dissociation_energy_of_NbBr2⁻_into_these_in_ωB97M-V_eV": 2.66}, {"ion pair": "e⁻ + NbBr2 → NbBr⁺ + Br⁻ + e⁻", "eV": {"ωB97M-V": 8.12, "PBE0-D3(BJ)": 8.21, "r²SCAN-D4": 8.23, "B2GP-PLYP-D3(BJ)": 8.26, "CCSD(T)": 8.26}, "agreement": "They agree on its sign, and span 0.14 eV (2% of ωB97M-V's).", "of_which_eV": {"zero-point": -0.02, "spin–orbit": 0.0}}]}], "notes": ["In ωB97M-V the lowest dissociative ionisation here is e⁻ + NbBr2 → NbBr⁺ + Br + 2 e⁻, at 11.36 eV. It's the lowest in the other methods too.", "In ωB97M-V the lowest dissociative attachment here is e⁻ + NbBr2 → NbBr + Br⁻, at 1.00 eV. It's the lowest in the other methods too."]}, "structures": [{"species": "NbBr2", "spin": "quartet", "⟨S²⟩_in_ωB97M-V": 3.76, "spins_relaxed": ["doublet", "quartet"], "electronic_energies_of_other_low_spins_over_this_one_eV": {"doublet": {"ωB97M-V": 0.51, "PBE0-D3(BJ)": 0.59, "r²SCAN-D4": 0.52, "B2GP-PLYP-D3(BJ)": 0.55, "note": "This is a mixture of spins (⟨S²⟩ is 1.67 in ωB97M-V), so the pure doublet's gap may differ much."}}, "in_ωB97X-D3(BJ)": {"parts": [{"part": "Nb", "count": 1, "Hirshfeld_charge_e": 0.43, "Hirshfeld_spin": 2.94}, {"part": "Br", "count": 2, "distances_Å": {"Nb–Br": 2.439}, "Hirshfeld_charge_e": -0.21, "Hirshfeld_spin": 0.03}], "angles_degrees": {"Br–Nb–Br": [166]}, "zero_point_energy_eV": 0.036, "harmonic_wavenumbers_cm⁻¹": "21 230 336", "atoms_Å": "Nb 0.000 0.000 0.000; Br -2.168 0.224 1.095; Br 1.922 -0.739 -1.308"}}, {"species": "NbBr2⁺", "spin": "triplet", "⟨S²⟩_in_ωB97M-V": 2.01, "spins_relaxed": ["singlet", "triplet", "quintet"], "electronic_energies_of_other_low_spins_over_this_one_eV": {"singlet": {"ωB97M-V": 0.33, "PBE0-D3(BJ)": 0.34, "r²SCAN-D4": 0.3, "B2GP-PLYP-D3(BJ)": 0.32, "note": "This is a mixture of spins (⟨S²⟩ is 0.99 in ωB97M-V), so the pure singlet's gap may differ much. It's probably about twice as large."}}, "starts_relaxed": {"by the learned potential": 36, "by DFT": 13}, "in_ωB97X-D3(BJ)": {"parts": [{"part": "Nb", "count": 1, "Hirshfeld_charge_e": 0.9, "Hirshfeld_spin": 1.96}, {"part": "Br", "count": 2, "distances_Å": {"Nb–Br": 2.331}, "Hirshfeld_charge_e": 0.05, "Hirshfeld_spin": 0.02}], "angles_degrees": {"Br–Nb–Br": [117]}, "zero_point_energy_eV": 0.048, "harmonic_wavenumbers_cm⁻¹": "66 334 378", "atoms_Å": "Nb 0.000 0.000 0.000; Br -2.124 -0.708 0.647; Br 1.247 -1.479 -1.300"}}, {"species": "NbBr2⁻", "spin": "quintet", "⟨S²⟩_in_ωB97M-V": 6.01, "spins_relaxed": ["singlet", "triplet", "quintet"], "electronic_energies_of_other_low_spins_over_this_one_eV": {"triplet": {"ωB97M-V": 0.07, "PBE0-D3(BJ)": 0.51, "r²SCAN-D4": 0.61, "B2GP-PLYP-D3(BJ)": 0.17}, "singlet": {"ωB97M-V": 0.44, "PBE0-D3(BJ)": 0.72, "r²SCAN-D4": 0.6, "B2GP-PLYP-D3(BJ)": 0.42, "note": "This is a mixture of spins (⟨S²⟩ is 1.01 in ωB97M-V), so the pure singlet's gap may differ much."}}, "starts_relaxed": {"by the learned potential": 48, "by DFT": 18}, "in_ωB97X-D3(BJ)": {"parts": [{"part": "Nb", "count": 1, "Hirshfeld_charge_e": -0.07, "Hirshfeld_spin": 3.77}, {"part": "Br", "count": 2, "distances_Å": {"Nb–Br": 2.581}, "Hirshfeld_charge_e": -0.47, "Hirshfeld_spin": 0.11}], "angles_degrees": {"Br–Nb–Br": [179]}, "zero_point_energy_eV": 0.027, "harmonic_wavenumbers_cm⁻¹": "18i 14i 175 257", "atoms_Å": "Nb 0.000 0.000 0.000; Br -2.165 0.518 1.306; Br 2.179 -0.491 -1.293"}}], "notes_on_the_results": {"doubts": ["The triplet of NbBr2⁻ lies too close to its quintet to be sure of its spin.", "The quartet of NbBr⁻ lies too close to its sextet to be sure of its spin."]}, "run_times": ["ωB97X-D3(BJ) relaxations of a neutral species, with its vibrations, and its single points in four functionals and with spin–orbit coupling, and its ions at that structure, its Hartree–Fock orbitals and its dipole in small fields, in PySCF, 3 runs (1 to 3 atoms): 18 to 1,155 s each on 4 vCPUs (AMD EPYC, Intel Xeon).", "CCSD(T) in a quadruple-zeta basis, in PySCF, 6 runs (3 atoms): 214 to 437 s each on 8 vCPUs (AMD EPYC, Intel Xeon).", "search over the ions' shapes, conformers and spins, with the learned potential OrbMol-v2 (3 atoms): 17 s on 4 vCPUs (AMD EPYC).", "ωB97X-D3(BJ) relaxations of a cation, with its vibrations, and its single points in four functionals and with spin–orbit coupling, in PySCF, 3 runs (1 to 3 atoms): 17 to 1,066 s each on 4 vCPUs (AMD EPYC).", "ωB97X-D3(BJ) relaxations of an anion, with its vibrations, and its single points in four functionals and with spin–orbit coupling, in PySCF, 3 runs (1 to 3 atoms): 22 to 1,276 s each on 4 vCPUs (AMD EPYC).", "CCSD(T) in a quadruple-zeta basis, in PySCF, 6 runs (1 to 2 atoms): 13 to 265 s each on 4 vCPUs (AMD EPYC)."]}